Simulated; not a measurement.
{"formula": "La2CoZnC", "space_group": "P4/mmm", "property": "orbital make-up of the electronic states", "method": {"name": "r²SCAN, with Löwdin's projections of the states", "program": "our DFT code", "known_error": "In our tests on 61 crystals, our DFT code and VASP agreed within 0.05 eV on a centre and 1 point on a share nine times in ten, but another choice of orbitals often changes a share by 10 to 60% of itself, and typically moves a centre by 0.1 eV, or by 0.3 for an early metal's d and 0.7 for a metal's p."}, "notes": ["Our DFT code projects the states on free atoms' orbitals, made orthogonal by Löwdin's method, and our own script averages over energy, so counts and shares are approximate.", "A shell's centre is the mean energy of the middle 80% of its filled states, over all its element's atoms, and its marks are the means around their 10% and 90% points. Its count includes its share of the bonds, so a formally empty shell has one too.", "In our tests against measurement (in arXiv:1505.05245 and arXiv:2007.11150), r²SCAN put the d states of Zn and Cd 1.6 to 3.2 eV too high.", "Energies are from the Fermi level, and states are counted down to −12 eV, or −17 for La 5d, Zn 3d and C 2p. A shell may have gaps between its marks, so its centre is a mean and needn't be a level. Weight in a distant band can pull a mark far out, and the centre too.", "Densities of states are of both spins, and are converged to about 5%, except beside narrow peaks and in dips. Those at the Fermi level are averaged over about 0.1 eV, so beside a steep edge they take in its tail.", "The rest of the states lies in shells that aren't named, such as most elements' outer s, or in no orbital, as between the atoms. Most metals' empty p shells aren't projected on, so their neighbours' counts and shares take in part of that weight.", "The d shell of La is wide enough to take in part of the neighbours' states, so its weight in the filled states and at the Fermi level can be too high.", "The f shell of La is empty in the free atom, so its count is mixed in from other states, and its weight in the filled states and at the Fermi level depends much on the projection.", "The remaining notes are on the crystal's structure and ground state.", "r²SCAN puts the magnetic metals Cr, Fe and Co too low in energy beside many of their compounds, so one that has been made can seem unstable, most of all where that element is among its competing phases.", "r²SCAN can give a metal moments that are too large, or that the real one lacks, and can choose the wrong order."], "structure": {"cell": {"a": 5.39, "c": 3.647}, "sites": [["La", "2e", 0, 0.5, 0.5], ["Co", "1a", 0, 0, 0], ["Zn", "1c", 0.5, 0.5, 0], ["C", "1b", 0, 0, 0.5]], "relaxed_in": "r²SCAN", "starting_structure": "a calculated one from the Alexandria database"}, "values": {"filled_shells": {"La 5d": {"electrons_per_atom": 2.4, "centre_eV": -2.02, "lower_mark_eV": -6.0, "upper_mark_eV": -0.3}, "La 4f": {"electrons_per_atom": 0.2, "centre_eV": -1.59, "lower_mark_eV": -4.9, "upper_mark_eV": -0.2}, "Co 3d": {"electrons_per_atom": 7.6, "centre_eV": -2.43, "lower_mark_eV": -4.4, "upper_mark_eV": -1.0}, "Zn 3d": {"electrons_per_atom": 9.9, "centre_eV": -7.31, "lower_mark_eV": -7.4, "upper_mark_eV": -7.3}, "C 2p": {"electrons_per_atom": 3.3, "centre_eV": -3.04, "lower_mark_eV": -5.2, "upper_mark_eV": -1.2}}, "states_at_the_fermi_level_per_eV_per_atom": 0.62, "mean_states_per_eV_per_atom_in_ranges_from_the_fermi_level": {"−1.5 to 0 eV": 0.76, "−0.3 to 0 eV": 0.57, "0 to 0.3 eV": 0.67, "0 to 1.5 eV": 0.85}, "shares_at_the_fermi_level_percent": {"La 5d": 51, "Co 3d": 18, "La 4f": 6, "C 2p": 5, "the rest": 20}, "states_at_the_fermi_level_per_eV_per_atom_of_its_element": {"La 5d": 0.79, "La 4f": 0.099, "Co 3d": 0.55, "Zn 3d": 0.012, "C 2p": 0.14}}, "ground_state": {"method": "r²SCAN", "program": "our DFT code", "energy_above_hull_meV_per_atom": 19, "magnetic_order": "antiferromagnetic"}, "notes_on_the_results": {"notes": ["Within 1.5 eV of the Fermi level the density of states, per eV and atom and averaged over about 0.1 eV, is highest (1.46) at −1.40 eV. It stays above half of that from −1.63 to −1.07 eV, which reaches beyond those 1.5 eV. Within 1.5 eV of the Fermi level it is lowest (0.51) at −0.25 eV."]}, "run_times": {"this_property": ["Our DFT code, r²SCAN single point with density of states (20 atoms, 175 k-points, 1,200-point k-mesh for the density of states, spin-polarised): 3.2 min on 16 vCPUs (AMD EPYC)."]}}